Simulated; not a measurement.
{"formula": "ScMg4Ag5", "space_group": "P4/mmm", "property": "electric field gradients and quadrupole couplings", "method": {"name": "r²SCAN", "program": "dft", "known_error": "In our tests on 74 crystals, 83 quadrupole couplings of various elements lay typically 10% from the measured ones, and within 25% four times in five, though small ones can be far off."}, "notes": ["The gradients are for atoms at rest. Vzz is the tensor's principal value of largest size. A coupling is the size of eQVzz/h, for the isotope's tabulated quadrupole moment Q (Stone, IAEA, INDC(NDS)-0833, 2021). A site's number counts its element's sites in the structure's order."], "caution": "Some of these results are doubtful; see the notes after them.", "values": {"sites": {"Sc": {"Vzz_1e21_V_per_m2": -0.45, "asymmetry": 0.0, "Vzz_axis": "along c", "isotope": "45Sc", "quadrupole_coupling_size_MHz": 2.37, "highest_NQR_line_MHz": 0.509}, "Mg1": {"Vzz_1e21_V_per_m2": -0.15, "asymmetry": 0.0, "isotope": "25Mg", "quadrupole_coupling_size_MHz": 0.709, "highest_NQR_line_MHz": 0.213}, "Mg2": {"Vzz_1e21_V_per_m2": 0.08, "asymmetry": 0.0, "isotope": "25Mg", "quadrupole_coupling_size_MHz": 0.395, "highest_NQR_line_MHz": 0.119}, "Ag1": {"Vzz_1e21_V_per_m2": -0.57, "asymmetry": 0.0}, "Ag2": {"Vzz_1e21_V_per_m2": -0.87, "asymmetry": 0.0}, "Ag3": {"Vzz_1e21_V_per_m2": null}}}, "structure": {"cell": {"a": 3.316, "c": 16.764}, "sites": [["Sc", "1a", 0, 0, 0], ["Mg", "2g", 0, 0, 0.2048], ["Mg", "2g", 0, 0, 0.4022], ["Ag", "1d", 0.5, 0.5, 0.5], ["Ag", "2h", 0.5, 0.5, 0.1061], ["Ag", "2h", 0.5, 0.5, 0.3049]], "relaxed_in": "r²SCAN", "starting_structure": "a calculated one from the Alexandria database"}, "ground_state": {"method": "r²SCAN", "program": "dft", "energy_above_hull_meV_per_atom": 11, "magnetic_order": "none"}, "notes_on_the_results": {"notes": ["In 10²¹ V/m², Vzz comes out as −0.18 (asymmetry 0.00) at Ag3. That isn't given as a value, since it changes much with the k-points.", "At Sc, a coarser mesh of k-points changes the gradient by 13%.", "At Mg1, Mg2, Ag1 and Ag2, a coarser mesh of k-points may change the gradient by up to a quarter, or by 0.04 × 10²¹ V/m² where it is small."]}, "run_times": {"this_property": ["r²SCAN single point with electric field gradients (10 atoms, 2,166 k-points): 16 s on 16 vCPUs (AMD EPYC).", "r²SCAN single point with electric field gradients (10 atoms, 1,024 k-points): 32 s on 4 vCPUs (AMD EPYC).", "Together these used 6.4 vCPU-minutes."]}}